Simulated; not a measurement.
{"formula": "MnAsS", "space_group": "Pmn2_1", "property": "orbital make-up of the electronic states", "method": {"name": "r²SCAN, with Löwdin's projections of the states", "program": "our DFT code", "known_error": "In our tests on 61 crystals, our DFT code and VASP agreed within 0.05 eV on a centre and 1 point on a share nine times in ten, but another choice of orbitals often changes a share by 10 to 60% of itself, and typically moves a centre by 0.1 eV, or by 0.3 for an early metal's d and 0.7 for a metal's p."}, "notes": ["Our DFT code projects the states on free atoms' orbitals, made orthogonal by Löwdin's method, and our own script averages over energy, so counts and shares are approximate.", "A shell's centre is the mean energy of the middle 80% of its filled states, over all its element's atoms, and its marks are the means around their 10% and 90% points. Its count includes its share of the bonds, so a formally empty shell has one too.", "Energies are from the Fermi level, and states are counted down to −12 eV, or −17 for As 4s, As 4p and S 3p. A shell may have gaps between its marks, so its centre is a mean and needn't be a level. Weight in a distant band can pull a mark far out, and the centre too.", "Densities of states are of both spins, and are converged to about 5%, except beside narrow peaks and in dips. Those at the Fermi level are averaged over about 0.1 eV, so beside a steep edge they take in its tail.", "The rest of the states lies in shells that aren't named, such as most elements' outer s, or in no orbital, as between the atoms. Most metals' empty p shells aren't projected on, so their neighbours' counts and shares take in part of that weight.", "The remaining notes are on the crystal's structure and ground state.", "r²SCAN can give a metal moments that are too large, or that the real one lacks, and can choose the wrong order.", "r²SCAN's large moments on Mn made several metals' volumes over 5% too large in our tests."], "caution": "The crystal's structure or ground state is in some doubt; see the notes after the results.", "values": {"filled_shells": {"Mn 3d": {"electrons_per_atom": 5.4, "centre_eV": -3.7, "lower_mark_eV": -5.3, "upper_mark_eV": -1.8}, "As 4s": {"electrons_per_atom": 1.8, "centre_eV": -11.19, "lower_mark_eV": -14.6, "upper_mark_eV": -6.2}, "As 4p": {"electrons_per_atom": 3.5, "centre_eV": -3.73, "lower_mark_eV": -7.6, "upper_mark_eV": -1.3}, "S 3p": {"electrons_per_atom": 4.7, "centre_eV": -4.62, "lower_mark_eV": -7.2, "upper_mark_eV": -2.0}}, "states_at_the_fermi_level_per_eV_per_atom": 0.31, "mean_states_per_eV_per_atom_in_ranges_from_the_fermi_level": {"−1.5 to 0 eV": 0.28, "−0.3 to 0 eV": 0.2, "0 to 0.3 eV": 0.42, "0 to 1.5 eV": 0.68}, "shares_at_the_fermi_level_percent": {"As 4p": 46, "Mn 3d": 34, "S 3p": 11, "As 4s": 1, "the rest": 8}, "states_at_the_fermi_level_per_eV_per_atom_of_its_element": {"Mn 3d": 0.32, "As 4s": 0.013, "As 4p": 0.43, "S 3p": 0.1}}, "structure": {"cell": {"a": 3.696, "b": 4.997, "c": 6.098}, "sites": [["Mn", "2a", 0, 0.2307, 0], ["As", "2a", 0, 0.4391, 0.3862], ["S", "2a", 0, 0.0742, 0.615]], "relaxed_in": "r²SCAN", "starting_structure": "a calculated one from the Alexandria database"}, "ground_state": {"method": "r²SCAN", "program": "our DFT code", "energy_above_hull_meV_per_atom": 219, "magnetic_order": "antiferromagnetic"}, "notes_on_the_results": {"notes": ["Within 1.5 eV of the Fermi level the density of states, per eV and atom and averaged over about 0.1 eV, is highest (1.22) at +1.10 eV. It stays above half of that from +0.68 to +1.38 eV. Within 1.5 eV of the Fermi level it is lowest (0.087) at −0.35 eV.", "The remaining notes are on the crystal's structure and ground state.", "The crystal's relaxation moved far from the starting structure.", "Another structure of this formula, one built by analogy with a form of CoAsS, in space group Pca2_1, lies 10 meV per atom below the crystal."]}, "run_times": {"this_property": ["Our DFT code, r²SCAN single point with density of states (12 atoms, 240 k-points, 1,386-point k-mesh for the density of states, spin-polarised): 3.0 min on 16 vCPUs (AMD EPYC)."]}}